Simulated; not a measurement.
{"formula": "K2Zn(H2P2O7)2·2H2O", "space_group": "P-1", "property": "point defect", "of": {"defect": "F on O's site", "site": ["O", "2i", 0.0487, 0.2084, 0.7657]}, "method": {"name": "HSE06 supercell at one k-point, with the atoms held where r²SCAN left them after a search in PBEsol, and corrected for its size", "program": "VASP 6.6.1, with our DFT code for the band gap and the permittivities, and pydefect 0.10.1 for the correction"}, "notes": ["Only the nearest neighbours are listed, so longer bonds may be left out.", "The remaining notes are on the crystal's structure and ground state.", "The gap in r²SCAN is typically 20 to 30% too narrow, by our tests."], "caution": "Some of these results are doubtful; see the notes after them.", "values": {"host_band_gap_eV": 7.13, "stable_charges": [1, -1], "transition_levels": [{"charges": "+1/-1", "above_valence_band_eV": 4.43, "below_conduction_band_eV": 2.7}]}, "structure": {"cell": {"a": 6.835, "b": 7.364, "c": 7.549, "alpha": 80.39, "beta": 72.46, "gamma": 82.96}, "sites": [["K", "2i", 0.3898, 0.7611, 0.2008], ["Zn", "1a", 0, 0, 0], ["H", "2i", 0.113, 0.3133, 0.7837], ["H", "2i", 0.1278, 0.1747, 0.642], ["H", "2i", 0.2508, 0.4529, 0.0315], ["H", "2i", 0.4477, 0.2259, 0.4266], ["P", "2i", 0.179, 0.2232, 0.2539], ["P", "2i", 0.2502, 0.6873, 0.7409], ["O", "2i", 0.0487, 0.2084, 0.7657], ["O", "2i", 0.0626, 0.7345, 0.6484], ["O", "2i", 0.2079, 0.1046, 0.1027], ["O", "2i", 0.2432, 0.8242, 0.8697], ["O", "2i", 0.2417, 0.488, 0.8317], ["O", "2i", 0.2661, 0.1433, 0.413], ["O", "2i", 0.2671, 0.4153, 0.1639], ["O", "2i", 0.4343, 0.7099, 0.5591]], "relaxed_in": "r²SCAN", "starting_structure": "a measured one from the Crystallography Open Database"}, "ground_state": {"method": "r²SCAN", "program": "our DFT code", "energy_above_hull_meV_per_atom": 0, "magnetic_order": "none"}, "notes_on_the_results": {"notes": ["Charges from +1 to −1 were calculated, in a supercell of 93 atoms whose images lie 9.6 Å apart. There, at one mean-value k-point, away from Γ, VASP relaxed 13 defect structures with PBEsol, and then, with r²SCAN, the best at each charge that the defect held. A relaxation stops, often at its first step in the second functional, once it is predicted to gain under 4 meV more in the first or 8 meV in the second, and that gain is counted. One that runs out of steps may have up to 50 meV left. The size correction (after Kumagai and Oba) uses a static permittivity of 5.1 to 6.6 by axis. Of three sites it is on the one that is lowest at a charge of +1, by 0.39 and 0.54 eV in PBEsol. Its other charges were started only there, and on another site its levels may differ. Of the eight sites that O has, only three were calculated.", "VASP then ran HSE06 on four of the defect's structures and on the perfect cell, with the atoms held. Those are the states that were stable in r²SCAN or might become so, and the hybrid hasn't tested any other charge. The valence-band top is the perfect cell's highest level, moved by r²SCAN's step from its k-point to the true top, and the gap of 7.1 eV is HSE06's by our DFT code.", "As the Fermi level rises through the gap, the defect's charge goes from +1 to −1. (+1/−1) lies 4.43 eV above the valence-band top and 2.70 eV below the conduction-band bottom. It takes more than one electron at once (negative U), and there the charge 0 lies 2.22 eV higher.", "Counting from the valence-band top, the study from r²SCAN's energies, in the same gap, has (+1/−1) at 4.23 eV.", "At a charge of +1, it has 2 H at 1.24 to 1.31 Å, where O had 2 H at 0.98 Å, and lies 0.4 Å off the site. At a charge of −1, it has 1 Zn at 1.92 Å, 1 H at 2.08 Å and 2 K at 2.66 to 2.77 Å, where O had 2 H at 0.98 Å and 1 Zn at 2.11 Å (of which 1 H is now 2.80 Å away), and lies 0.3 Å off the site, and one H atom has moved 2.3 Å away from the defect's site.", "HSE06 often makes so wide a gap too narrow, by a few tenths of an eV or, in the widest, by over 2 eV, so levels may lie further from one edge or both than is given, and one just inside the true gap may be missed."], "on_the_method": {"known_error": "Twenty donors' levels were 0.13 eV from measured ones on average, but the eight deeper than 0.1 eV were 0.3 off and the worst 1.2."}}, "run_times": {"this_property": ["Our DFT code, r²SCAN single point (31 atoms, 36 k-points): 9 s on 16 vCPUs (AMD EPYC).", "Our DFT code, HSE06 single point with band energies (31 atoms, 3×3×3 k-mesh, bands at 1 k-point): 2.9 min on 16 vCPUs (AMD EPYC).", "Our DFT code, r²SCAN single point with band energies (31 atoms, 60 k-points, bands at 4 k-points): 11 s on 16 vCPUs (AMD EPYC).", "Our DFT code, r²SCAN DFPT Γ-point phonons, permittivity and Born charges with their ground state (31 atoms, 36 k-points, further k-points of its own for the field's response): 97 s on 16 vCPUs (AMD EPYC).", "pydefect, finite-size charge corrections, 18 runs: 2 to 3 s each on 4 vCPUs, summing to 48 s.", "Its runs, timed or not, include those on the perfect crystal, and the semilocal search for the defect's structures."]}}